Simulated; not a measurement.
{"material": "TiAl₂ on CdS(000-1)", "family": "metallic compounds on III–V and II–VI semiconductors", "design": {"semiconductor": "CdS", "face": "(000-1)", "contact": "TiAl2"}, "name": "TiAl₂ on CdS(000-1)", "semiconductor": "CdS", "semiconductor_face": "(000-1)", "contact": "TiAl2", "contact_structure": "relaxed from COD 1528043", "contact_space_group": "Cmmm", "spin": "none, so any magnetic order is left out", "terminating_element": null, "segregated_element": null, "method": "Periodic cells of alternating semiconductor and contact, each with two interfaces and its own orientation of the contact, which takes the strain. The learned potential PET-MAD chose each cell's endings and arrangement. Our DFT code then relaxed all but the semiconductor's middle in r²SCAN (PAW, 480 eV). A barrier joins r²SCAN's Fermi level to the bulk's HSE06 band edges through the electrostatic potential in that middle, with spin–orbit coupling in the valence edge. It is the named face's, and the interface energy is the mean of that face's and the opposite one's. The interface energy is against the bulk semiconductor and the strained contact, whose strain energy is the learned potential's, at the chemical potentials given, and against the pure element for any added atoms. A relaxation has settled once its forces are under 0.12 eV/Å and the next step promises under 0.03 eV, or once they are under 0.35 eV/Å and two steps have gained under 0.03 eV.", "check_against_measurements": {"summary": "This method failed its comparison with measurements on such contacts. Against 47 published barriers of cleanly laid contacts on III–V crystals, nearly all pure metals and two on an antimony-covered face, it was 0.30 eV off (root mean square), and 0.19 eV too low on average. The difference between two contacts on one crystal was 0.22 eV off, which is worse than the 0.17 eV of predicting none, though the difference between two semiconductors under one metal did beat that. These compounds, the ordered alloys and interface energies are unchecked. So these values are this method's, and aren't known to be a real contact's.", "properties": {}}, "notes": ["with one cell, the barrier is that of the arrangement found, and another search could give a different one", "on this polar face the barrier is rough, as the potential's slope in the semiconductor's middle is followed in a straight line to the face", "every interface is clean and at 0 K; the search lets the outer 3 to 4 Å of each crystal mix, which for a reactive metal can take up most or all of the contact, as that may be only 11 Å thick", "the search is short and can miss the lowest arrangement, and the barriers have no image lowering or band bending", "the k-mesh is shifted to leave out the zone's centre, so states at a band's very edge aren't sampled; a negative barrier means that the Fermi level lies in the band, and its size is rough", "VASP supplied the band edges' small steps from the k-mesh to the true extrema, and the spin–orbit shift", "the search could add or remove outer atoms, so the element that meets the contact needn't be the one that usually ends this face", "the comparison with measurements above has no II–VI crystal; in a separate one, electron barriers on ZnS, ZnTe and CdTe were nearly 0.4 eV too low"], "caution": "Some of these results are doubtful; see the notes after them.", "electron_barrier_eV": 0.35, "hole_barrier_eV": 1.81, "hse06_band_gap_eV": 2.16, "interface_energy_J_per_m2": 0.02, "values_are": "means over the cells", "cells_without_a_result": 0, "barrier_standard_error_eV": 0.14, "barrier_standard_error_is": "from the 0.14 eV by which such a contact's cells usually scatter", "chemical_potentials_against_the_elements_eV": {"Cd": -0.81, "S": -0.81, "Ti": -0.71, "Al": -0.36}, "cells": [{"contact_face": "(001)", "contact_strains_percent": [-0.1, -4.3], "area_angstrom2": 90.4, "formula": "Al51Cd41S49Ti32", "electron_barrier_eV": 0.35, "hole_barrier_eV": 1.81, "interface_energy_J_per_m2": 0.02, "rough_electron_barrier_at_the_opposite_face_eV": 0.09, "k_mesh": [4, 4, 1], "largest_force_eV_per_angstrom": 0.084, "relaxation_settled": true, "thickest_mixed_layer_angstrom": 0.0, "contact_atoms": 83, "contact_atoms_over_3.6_angstrom_from_the_semiconductors": 51, "structure_from_the_learned_potential": {"lattice_angstrom": [[-4.17, 7.223, 0.0], [-8.341, -7.223, 0.0], [-0.105, -2.808, 38.74]], "species": ["Al", "Al", "Al", "Al", "Al", "Al", "Al", "Al", "Al", "Al", "Al", "Al", "Ti", "Ti", "Al", "Ti", "Al", "Al", "Ti", "Ti", "Ti", "Ti", "Ti", "S", "S", "S", "S", "S", "S", "S", "S", "Cd", "Cd", "Cd", "Cd", "Cd", "Cd", "S", "S", "S", "S", "S", "S", "Cd", "Cd", "Cd", "Cd", "Cd", "Cd", "S", "S", "S", "S", "S", "S", "Cd", "Cd", "Cd", "Cd", "Cd", "Cd", "S", "S", "S", "S", "S", "S", "Cd", "Cd", "Cd", "Cd", "Cd", "Cd", "S", "S", "S", "S", "S", "S", "Cd", "Cd", "Cd", "Cd", "Cd", "Cd", "S", "S", "S", "S", "S", "S", "Cd", "Cd", "Cd", "Cd", "Cd", "Cd", "S", "S", "S", "S", "S", "S", "Cd", "Cd", "Cd", "Cd", "Cd", "S", "S", "S", "S", "S", "Ti", "Al", "Ti", "Ti", "Al", "Al", "Al", "Ti", "Ti", "Ti", "Ti", "Ti", "Al", "Al", "Al", "Al", "Al", "Al", "Al", "Al", "Al", "Al", "Al", "Al", "Ti", "Ti", "Ti", "Ti", "Al", "Al", "Al", "Al", "Ti", "Ti", "Ti", "Ti", "Al", "Al", "Al", "Al", "Al", "Al", "Al", "Al", "Al", "Al", "Al", "Al", "Ti", "Ti", "Ti", "Ti", "Al", "Al", "Al", "Al", "Ti", "Ti", "Ti", "Ti"], "cartesian_positions_angstrom": [[-3.268, 2.71, -14.97], [-4.343, -0.902, -14.973], [-10.53, -0.912, -14.945], [-8.231, 0.353, -14.95], [-2.019, 0.342, -14.938], [-5.342, -4.488, -14.933], [-9.282, -3.273, -14.935], [-7.216, 3.994, -14.932], [-5.811, 1.528, -14.899], [-4.71, 5.15, -14.855], [-7.843, -5.699, -14.844], [-6.793, -2.032, -14.828], [-4.049, 0.938, -12.992], [-2.783, 4.5, -12.903], [-5.234, 3.359, -12.906], [-10.076, 0.955, -12.902], [-4.109, 6.909, -12.887], [-7.337, -3.876, -12.888], [-1.447, 2.019, -12.866], [-7.623, 2.119, -12.869], [-2.434, -1.417, -12.852], [-4.914, -2.6, -12.833], [-8.64, -1.432, -12.827], [-7.759, 0.257, -11.445], [-4.564, -0.709, -11.429], [-3.584, 2.68, -11.384], [-9.038, -3.406, -11.377], [-10.774, -0.827, -11.356], [-6.837, 3.884, -11.332], [-5.707, -4.37, -11.319], [-1.4, 0.173, -11.225], [-8.329, 0.04, -8.925], [-4.136, -0.044, -8.923], [-0.038, -0.028, -8.935], [-10.368, -3.617, -8.891], [-6.234, 3.589, -8.777], [-6.243, -3.674, -8.771], [-4.135, 4.802, -8.106], [-6.204, 1.183, -8.078], [-8.289, -2.371, -8.074], [-10.454, 1.125, -8.067], [-2.108, 1.216, -8.05], [-4.17, -2.435, -8.036], [-10.426, 1.204, -5.5], [-4.17, -2.408, -5.5], [-8.341, -2.408, -5.5], [-6.256, 1.204, -5.5], [-4.17, 4.816, -5.5], [-2.085, 1.204, -5.5], [-8.341, 0.0, -4.666], [-6.256, 3.612, -4.666], [-6.256, -3.612, -4.666], [-4.17, 0.0, -4.666], [-2.085, 3.612, -4.666], [0.0, 0.0, -4.666], [-8.341, 0.0, -2.112], [-6.256, 3.612, -2.112], [-6.256, -3.612, -2.112], [-4.17, 0.0, -2.112], [-2.085, 3.612, -2.112], [0.0, 0.0, -2.112], [-10.426, 1.204, -1.277], [-4.17, -2.408, -1.277], [-8.341, -2.408, -1.277], [-6.256, 1.204, -1.277], [-4.17, 4.816, -1.277], [-2.085, 1.204, -1.277], [-10.426, 1.204, 1.277], [-4.17, -2.408, 1.277], [-8.341, -2.408, 1.277], [-6.256, 1.204, 1.277], [-4.17, 4.816, 1.277], [-2.085, 1.204, 1.277], [-8.341, 0.0, 2.112], [-6.256, 3.612, 2.112], [-6.256, -3.612, 2.112], [-4.17, 0.0, 2.112], [-2.085, 3.612, 2.112], [0.0, 0.0, 2.112], [-8.341, 0.0, 4.666], [-6.256, 3.612, 4.666], [-6.256, -3.612, 4.666], [-4.17, 0.0, 4.666], [-2.085, 3.612, 4.666], [0.0, 0.0, 4.666], [-10.426, 1.204, 5.5], [-4.17, -2.408, 5.5], [-8.341, -2.408, 5.5], [-6.256, 1.204, 5.5], [-4.17, 4.816, 5.5], [-2.085, 1.204, 5.5], [-3.958, -2.459, 7.989], [-4.253, 4.678, 8.001], [-10.471, 1.296, 8.039], [-2.032, 1.142, 8.052], [-8.332, -2.387, 8.062], [-6.296, 1.277, 8.073], [-6.167, -3.49, 8.851], [-4.17, 0.004, 8.852], [-2.082, 3.562, 8.862], [-4.129, 7.118, 8.872], [-8.438, 0.01, 8.904], [-6.225, 3.561, 9.05], [-5.26, -2.683, 11.093], [-9.458, -0.145, 11.171], [-3.878, 6.295, 11.263], [-2.679, 3.533, 11.289], [-4.037, 0.066, 11.332], [-6.646, -5.05, 12.072], [-1.451, 1.196, 12.073], [-8.426, -2.451, 12.149], [-6.323, 4.808, 12.231], [-7.274, 1.186, 12.237], [-10.333, -1.858, 13.606], [-4.302, 4.116, 13.606], [-8.666, -4.401, 13.673], [-4.053, -1.793, 13.675], [-6.309, -3.096, 13.672], [-5.362, 0.55, 13.692], [-11.494, 0.485, 13.726], [-3.044, 1.761, 13.737], [-1.382, -0.655, 13.784], [-7.708, -0.741, 13.791], [-6.664, 2.946, 13.808], [-9.181, 1.732, 13.81], [-2.321, 3.52, 15.686], [-5.862, -1.268, 15.723], [-3.767, 5.909, 15.721], [-9.638, -0.14, 15.726], [-4.831, 2.354, 15.729], [-3.373, -0.082, 15.725], [-4.42, -3.662, 15.736], [-6.89, -4.892, 15.747], [-8.352, -2.493, 15.758], [-1.042, 1.165, 15.758], [-6.274, 4.79, 15.788], [-7.319, 1.153, 15.805], [-6.63, 2.91, 17.764], [-7.676, -0.726, 17.759], [-1.416, -0.702, 17.754], [-8.714, -4.333, 17.759], [-5.347, 0.536, 17.763], [-6.384, -3.083, 17.762], [-4.3, 4.148, 17.768], [-11.592, 0.519, 17.759], [-3.019, 1.785, 17.746], [-4.063, -1.822, 17.76], [-10.314, -1.852, 17.756], [-9.27, 1.772, 17.757], [-1.05, 1.146, 19.781], [-6.265, 4.769, 19.779], [-8.351, -2.464, 19.779], [-7.309, 1.156, 19.777], [-4.424, -3.696, 19.777], [-9.636, -0.094, 19.779], [-3.381, -0.082, 19.78], [-2.337, 3.519, 19.783], [-4.822, 2.34, 19.782], [-5.867, -1.269, 19.777], [-3.777, 5.947, 19.786], [-6.906, -4.894, 19.777], [-6.621, 2.904, 21.8], [-7.67, -0.704, 21.792], [-1.403, -0.728, 21.804], [-8.705, -4.332, 21.793], [-5.347, 0.536, 21.802], [-6.392, -3.082, 21.782], [-4.294, 4.138, 21.804], [-11.596, 0.534, 21.824], [-3.014, 1.776, 21.807], [-4.069, -1.831, 21.798], [-10.319, -1.835, 21.814], [-9.28, 1.774, 21.794]]}, "structure_relaxed_in_r2scan": {"lattice_angstrom": [[-4.17, 7.223, 0.0], [-8.341, -7.223, 0.0], [-0.116, -2.801, 38.759]], "species": ["Al", "Al", "Al", "Al", "Al", "Al", "Al", "Al", "Al", "Al", "Al", "Al", "Ti", "Ti", "Al", "Ti", "Al", "Al", "Ti", "Ti", "Ti", "Ti", "Ti", "S", "S", "S", "S", "S", "S", "S", "S", "Cd", "Cd", "Cd", "Cd", "Cd", "Cd", "S", "S", "S", "S", "S", "S", "Cd", "Cd", "Cd", "Cd", "Cd", "Cd", "S", "S", "S", "S", "S", "S", "Cd", "Cd", "Cd", "Cd", "Cd", "Cd", "S", "S", "S", "S", "S", "S", "Cd", "Cd", "Cd", "Cd", "Cd", "Cd", "S", "S", "S", "S", "S", "S", "Cd", "Cd", "Cd", "Cd", "Cd", "Cd", "S", "S", "S", "S", "S", "S", "Cd", "Cd", "Cd", "Cd", "Cd", "Cd", "S", "S", "S", "S", "S", "S", "Cd", "Cd", "Cd", "Cd", "Cd", "S", "S", "S", "S", "S", "Ti", "Al", "Ti", "Ti", "Al", "Al", "Al", "Ti", "Ti", "Ti", "Ti", "Ti", "Al", "Al", "Al", "Al", "Al", "Al", "Al", "Al", "Al", "Al", "Al", "Al", "Ti", "Ti", "Ti", "Ti", "Al", "Al", "Al", "Al", "Ti", "Ti", "Ti", "Ti", "Al", "Al", "Al", "Al", "Al", "Al", "Al", "Al", "Al", "Al", "Al", "Al", "Ti", "Ti", "Ti", "Ti", "Al", "Al", "Al", "Al", "Ti", "Ti", "Ti", "Ti"], "cartesian_positions_angstrom": [[-3.264, 2.709, -14.96], [-4.312, -0.957, -14.98], [-10.529, -0.893, -14.911], [-8.248, 0.337, -14.977], [-2.028, 0.333, -14.93], [-5.326, -4.491, -14.914], [-9.294, -3.267, -14.905], [-7.183, 3.982, -14.953], [-5.779, 1.491, -15.003], [-4.69, 5.186, -14.861], [-7.843, -5.697, -14.824], [-6.774, -2.019, -14.787], [-4.177, 0.898, -13.035], [-2.8, 4.516, -12.899], [-5.211, 3.408, -12.964], [-10.01, 1.04, -12.862], [-4.076, 6.929, -12.849], [-7.406, -3.859, -12.867], [-1.504, 1.967, -12.88], [-7.433, 2.02, -13.035], [-2.451, -1.39, -12.847], [-4.882, -2.74, -12.8], [-8.643, -1.385, -12.802], [-7.805, 0.373, -11.43], [-4.514, -0.765, -11.439], [-3.623, 2.625, -11.435], [-9.164, -3.388, -11.42], [-10.706, -0.796, -11.363], [-6.919, 3.782, -11.43], [-5.946, -4.29, -11.202], [-1.351, 0.162, -11.183], [-8.327, 0.078, -8.904], [-4.109, -0.02, -8.964], [-0.004, -0.041, -8.937], [-10.377, -3.624, -8.948], [-6.262, 3.587, -8.859], [-6.274, -3.622, -8.721], [-4.149, 4.779, -8.11], [-6.189, 1.191, -8.07], [-8.331, -2.338, -8.058], [-10.455, 1.15, -8.036], [-2.086, 1.223, -8.033], [-4.161, -2.414, -8.026], [-10.426, 1.204, -5.5], [-4.17, -2.408, -5.5], [-8.341, -2.408, -5.5], [-6.256, 1.204, -5.5], [-4.17, 4.816, -5.5], [-2.085, 1.204, -5.5], [-8.341, 0.0, -4.666], [-6.256, 3.612, -4.666], [-6.256, -3.612, -4.666], [-4.17, 0.0, -4.666], [-2.085, 3.612, -4.666], [0.0, 0.0, -4.666], [-8.341, 0.0, -2.112], [-6.256, 3.612, -2.112], [-6.256, -3.612, -2.112], [-4.17, 0.0, -2.112], [-2.085, 3.612, -2.112], [0.0, 0.0, -2.112], [-10.426, 1.204, -1.277], [-4.17, -2.408, -1.277], [-8.341, -2.408, -1.277], [-6.256, 1.204, -1.277], [-4.17, 4.816, -1.277], [-2.085, 1.204, -1.277], [-10.426, 1.204, 1.277], [-4.17, -2.408, 1.277], [-8.341, -2.408, 1.277], [-6.256, 1.204, 1.277], [-4.17, 4.816, 1.277], [-2.085, 1.204, 1.277], [-8.341, 0.0, 2.112], [-6.256, 3.612, 2.112], [-6.256, -3.612, 2.112], [-4.17, 0.0, 2.112], [-2.085, 3.612, 2.112], [0.0, 0.0, 2.112], [-8.341, 0.0, 4.666], [-6.256, 3.612, 4.666], [-6.256, -3.612, 4.666], [-4.17, 0.0, 4.666], [-2.085, 3.612, 4.666], [0.0, 0.0, 4.666], [-10.426, 1.204, 5.5], [-4.17, -2.408, 5.5], [-8.341, -2.408, 5.5], [-6.256, 1.204, 5.5], [-4.17, 4.816, 5.5], [-2.085, 1.204, 5.5], [-3.992, -2.437, 8.001], [-4.245, 4.686, 8.009], [-10.464, 1.28, 8.056], [-2.037, 1.153, 8.062], [-8.332, -2.385, 8.084], [-6.3, 1.276, 8.09], [-6.171, -3.503, 8.861], [-4.168, 0.012, 8.854], [-2.092, 3.562, 8.878], [-4.14, 7.116, 8.872], [-8.435, 0.012, 8.928], [-6.239, 3.577, 9.024], [-5.249, -2.66, 11.122], [-9.45, -0.138, 11.247], [-3.871, 6.284, 11.281], [-2.747, 3.51, 11.318], [-4.047, 0.068, 11.364], [-6.656, -5.055, 12.069], [-1.431, 1.215, 12.079], [-8.419, -2.472, 12.17], [-6.306, 4.822, 12.233], [-7.219, 1.173, 12.251], [-10.311, -1.832, 13.624], [-4.295, 4.13, 13.612], [-8.66, -4.401, 13.673], [-4.028, -1.817, 13.695], [-6.313, -3.104, 13.673], [-5.361, 0.545, 13.702], [-11.5, 0.505, 13.716], [-3.04, 1.746, 13.752], [-1.398, -0.645, 13.786], [-7.717, -0.739, 13.787], [-6.642, 2.95, 13.801], [-9.175, 1.738, 13.806], [-2.314, 3.523, 15.677], [-5.868, -1.269, 15.707], [-3.765, 5.913, 15.715], [-9.628, -0.128, 15.729], [-4.824, 2.357, 15.723], [-3.375, -0.078, 15.734], [-4.404, -3.679, 15.725], [-6.894, -4.886, 15.739], [-8.361, -2.491, 15.754], [-1.053, 1.174, 15.757], [-6.278, 4.793, 15.782], [-7.316, 1.156, 15.791], [-6.629, 2.904, 17.767], [-7.678, -0.724, 17.756], [-1.414, -0.702, 17.759], [-8.716, -4.333, 17.763], [-5.346, 0.539, 17.762], [-6.387, -3.083, 17.768], [-4.3, 4.156, 17.776], [-11.594, 0.524, 17.763], [-3.019, 1.795, 17.748], [-4.07, -1.817, 17.747], [-10.318, -1.842, 17.758], [-9.267, 1.778, 17.749], [-1.065, 1.155, 19.795], [-6.274, 4.775, 19.787], [-8.363, -2.462, 19.784], [-7.316, 1.155, 19.784], [-4.419, -3.699, 19.782], [-9.631, -0.096, 19.792], [-3.375, -0.079, 19.783], [-2.332, 3.526, 19.792], [-4.821, 2.345, 19.789], [-5.866, -1.269, 19.776], [-3.782, 5.958, 19.8], [-6.914, -4.901, 19.787], [-6.626, 2.908, 21.814], [-7.675, -0.71, 21.806], [-1.418, -0.717, 21.836], [-8.714, -4.332, 21.828], [-5.34, 0.542, 21.798], [-6.395, -3.096, 21.768], [-4.301, 4.154, 21.819], [-11.608, 0.54, 21.862], [-3.013, 1.789, 21.831], [-4.066, -1.837, 21.81], [-10.327, -1.82, 21.841], [-9.281, 1.769, 21.812]]}}], "notes_on_the_results": {"notes": ["in cell 1 the two interfaces together are rich in the semiconductor's anions, as the search could choose among a face's endings and add atoms; a real contact with fewer to draw on could have another barrier", "the chemical potentials given are in the middle of the range that the two crystals allow; the search could add or remove atoms at those, as if from a reservoir, and the interface energy includes what that gained; had the two crystals been their only source, with pure elements left over, the same cells would give about 1.0 J/m², or less if those elements reacted in turn", "the calculated gap is 0.2 to 0.4 eV narrower than the measured one"]}, "run_times": ["structure search with the learned potential PET-MAD, 2 runs (173 to 204 atoms): 1,051 to 1,253 s each on 16 vCPUs (AMD EPYC).", "r²SCAN relaxation in our DFT code (173 atoms): 259 s on 16 vCPUs (AMD EPYC).", "r²SCAN single point in our DFT code (173 atoms): 1,815 s on 16 vCPUs (Intel Xeon)."]}